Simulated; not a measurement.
{"formula": "YCoGe2", "space_group": "Cmcm", "property": "surface energy and work function", "of": {"face": "(1 3 1)", "termination": "Co, with Ge at 0.46 Å beneath it as cut"}, "method": {"name": "r²SCAN on a slab", "program": "dft", "known_error": "In our r²SCAN tests, work functions were 0.2 eV too low on average and up to 0.7 (37 faces of 16 crystals), and five elements' mean surface energies within 21% of measurement; compounds' are untested."}, "notes": ["The slab has no spin, so any moment that Co would take up at the face is left out.", "The surface stress is rough: in our test on one face of a metal, it went from 0.8 to 1.9 N/m with the mesh and the thickness.", "The cut breaks 18.4 Y–Ge (3.09 to 3.29 Å), 7.4 Co–Ge (2.35 to 2.36 Å), 7.4 Y–Co (3.14 Å) and 1.8 Ge–Ge (2.54 Å) bonds per nm², for the two new faces together.", "The slab is bare and stoichiometric. A learned potential (PET-OMat) chose its cut and starting positions, from which r²SCAN relaxed it, with its middle held. A reconstruction may have been missed, and no other thickness was tried.", "The remaining notes are on the crystal's structure and ground state.", "r²SCAN puts the magnetic metals Cr, Fe and Co too low in energy beside many of their compounds, so one that has been made can seem unstable, most of all where that element is among its competing phases."], "values": {"surface_energy_J_per_m2": 1.22, "work_function_eV": 4.13, "tensile_surface_stress_averaged_over_directions_N_per_m": 2.1, "outer_atoms_move_out_from_slab_middle_A": {"Co": -0.57}}, "structure": {"cell": {"a": 4.137, "b": 16.461, "c": 4.114}, "sites": [["Y", "4c", 0, 0.1101, 0.25], ["Co", "4c", 0, 0.3188, 0.25], ["Ge", "4c", 0, 0.4547, 0.25], ["Ge", "4c", 0, 0.7496, 0.25]], "relaxed_in": "r²SCAN", "starting_structure": "a calculated one from the Materials Project", "slab": {"atoms": 32, "thickness_A": 10.3, "surface_cell": {"a": 5.83, "b": 9.43, "gamma": 81.3}}}, "ground_state": {"method": "r²SCAN", "program": "dft", "energy_above_hull_meV_per_atom": 7, "magnetic_order": "none"}, "run_times": {"this_property": ["The learned potential PET-OMat, first guess at the structure, which DFT may not use (8 atoms): 7 s on 4 vCPUs (Intel Xeon).", "The learned potential PET-OMat, screening and relaxations of candidate slabs, 3 runs (at most 112 atoms): from 19 s (1 face) to 3.4 min (13 faces) on 16 vCPUs, summing to 4.0 min.", "r²SCAN relaxation in a fixed cell, 3 runs (cell with vacuum): from 22 s (16 atoms, 81 k-points, 5 steps) to 56 s (32 atoms, 28 k-points, 6 steps) on 16 vCPUs (AMD EPYC), summing to 2.1 min.", "r²SCAN single point, 6 runs: from 20 s (8 atoms, 1,568 k-points) to 78 s (8 atoms, 1,560 k-points) on 16 vCPUs, summing to 4.4 min.", "Together these used 2.8 vCPU-hours.", "These runs were for 3 cuts of its faces together."]}}